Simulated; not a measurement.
{"formula": "PtZn6Ga12", "space_group": "R-3", "property": "orbital make-up of the electronic states", "method": {"name": "r²SCAN, with Löwdin's projections of the states", "program": "our DFT code", "known_error": "In our tests on 61 crystals, our DFT code and VASP agreed within 0.05 eV on a centre and 1 point on a share nine times in ten, but another choice of orbitals often changes a share by 10 to 60% of itself, and typically moves a centre by 0.1 eV, or by 0.3 for an early metal's d and 0.7 for a metal's p."}, "notes": ["Our DFT code projects the states on free atoms' orbitals, made orthogonal by Löwdin's method, and our own script averages over energy, so counts and shares are approximate.", "A shell's centre is the mean energy of the middle 80% of its filled states, over all its element's atoms, and its marks are the means around their 10% and 90% points. Its count includes its share of the bonds, so a formally empty shell has one too.", "In our tests against measurement (in arXiv:1505.05245 and arXiv:2007.11150), r²SCAN put the d states of Zn and Cd 1.6 to 3.2 eV too high.", "Energies are from the Fermi level, and states are counted down to −12 eV, or −17 for Zn 3d, Ga 4s and Ga 4p. A shell may have gaps between its marks, so its centre is a mean and needn't be a level. Weight in a distant band can pull a mark far out, and the centre too.", "Densities of states are of both spins, and are converged to about 5%, except beside narrow peaks and in dips. Those at the Fermi level are averaged over about 0.1 eV, so beside a steep edge they take in its tail.", "The rest of the states lies in shells that aren't named, such as most elements' outer s, or in no orbital, as between the atoms. Most metals' empty p shells aren't projected on, so their neighbours' counts and shares take in part of that weight.", "These states are calculated without spin–orbit coupling, which would split Pt 5d."], "structure": {"cell": {"a": 10.613, "c": 10.169}, "sites": [["Pt", "3a", 0, 0, 0], ["Zn", "18f", 0.0342, 0.1586, 0.6872], ["Ga", "18f", 0.0571, 0.2675, 0.4332], ["Ga", "18f", 0.0638, 0.2539, 0.9277]], "relaxed_in": "r²SCAN", "starting_structure": "a calculated one from the Alexandria database"}, "values": {"filled_shells": {"Pt 5d": {"electrons_per_atom": 9.0, "centre_eV": -3.63, "lower_mark_eV": -5.6, "upper_mark_eV": -2.0}, "Zn 3d": {"electrons_per_atom": 9.9, "centre_eV": -7.85, "lower_mark_eV": -8.2, "upper_mark_eV": -7.4}, "Ga 4s": {"electrons_per_atom": 1.2, "centre_eV": -6.25, "lower_mark_eV": -10.1, "upper_mark_eV": -1.6}, "Ga 4p": {"electrons_per_atom": 2.3, "centre_eV": -3.92, "lower_mark_eV": -8.8, "upper_mark_eV": -0.7}}, "states_at_the_fermi_level_per_eV_per_atom": 0.33, "mean_states_per_eV_per_atom_in_ranges_from_the_fermi_level": {"−1.5 to 0 eV": 0.33, "−0.3 to 0 eV": 0.33, "0 to 0.3 eV": 0.28, "0 to 1.5 eV": 0.29}, "shares_at_the_fermi_level_percent": {"Ga 4p": 62, "Ga 4s": 17, "Pt 5d": 4, "Zn 3d": 1, "the rest": 16}, "states_at_the_fermi_level_per_eV_per_atom_of_its_element": {"Pt 5d": 0.22, "Zn 3d": 0.015, "Ga 4s": 0.09, "Ga 4p": 0.33}}, "ground_state": {"method": "r²SCAN", "program": "our DFT code", "energy_above_hull_meV_per_atom": 85, "magnetic_order": "none"}, "notes_on_the_results": {"notes": ["Within 1.5 eV of the Fermi level the density of states, per eV and atom and averaged over about 0.1 eV, is highest (0.38) at −1.10 eV. Within 1.5 eV of the Fermi level it is lowest (0.25) at +0.35 eV."]}, "run_times": {"this_property": ["Our DFT code, r²SCAN single point with density of states (19 atoms, 5×5×5 k-mesh, 10×10×10 k-mesh for the density of states): 67 s on 16 vCPUs (Intel Xeon)."]}}